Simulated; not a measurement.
{"series": "Core levels of the products of the adsorption of Hhfac on H-ended (100) faces", "what_changes": "the semiconductor", "about": "These values are gathered from the members' own records, and the series may have further members that aren't given here. A pair of members is compared in the methods that have both. The methods disagree on it if two put it in opposite orders, each by more than any stated margin, and it's otherwise too close to tell if one is within that margin. Signs are counted likewise. A percentage is null where the mean size is within the margin. Agreement between methods doesn't show that they're right.", "quantities": [{"quantity": "O 1s binding energy from the clean face's vacuum level, in eV", "methods_and_checks": ["Plane-wave PAW DFT in VASP 6.6.1, as the difference of total energies with and without a core hole, corrected on a surface for the hole's periodic images. Each functional takes the same structure, which r²SCAN+rVV10 in our DFT code relaxed, mostly from a learned potential's proposal. Each element's binding energies are tied to one measured line, so the functionals' agreement on their size shows little, and it's their changes between members that test them. The runs have a frozen core, and on our test molecules r²SCAN's 2p shifts of Al, Si, P and S were on average 6 to 7% larger than all-electron PySCF's, by up to 0.6 eV, and some metals' were off by as large a share or more. A small shift whose initial- and final-state parts nearly cancel can be off by a larger one. A member with unlike atoms of an element gives the sort that its note names. Unless the quantity names an element, that atom can be of another element from one member to the next, as the one that binds comes first. Outside metals each face has its own zero, its vacuum level, so a change of binding energy between faces includes that of their potentials, and spectra wouldn't show it as it stands. Members can differ in their site and coverage, and their own records have the known errors."], "members": [{"member": "Si(100)-(2×1), with one H on each dimer atom", "note": "1s of O in C5H3F6O2, bonded to C, and to Si of the surface; its sort is unchecked against measurements", "r²SCAN": 537.05, "HSE06": 537.02, "PBEsol": 537.08}, {"member": "Si₀.₅Ge₀.₅(100)-(2×1), with one H on each dimer atom", "note": "1s of O in C5H3F6O2, bonded to C, and to Si of the surface; its sort is unchecked against measurements", "r²SCAN": 537.02, "HSE06": 536.98, "PBEsol": 537.05}], "agreement": {"margin": 0.1, "all methods": {"on_each_member's_sign": {"agree": 2, "disagree": 0}, "on_each_pair's_order": {"agree": 0, "disagree": 0, "too_close_to_tell": 1}}, "HSE06 against r²SCAN": {"on_each_member's_sign": {"agree": 2, "disagree": 0}, "on_each_pair's_order": {"agree": 0, "disagree": 0, "too_close_to_tell": 1}, "mean_difference": -0.035, "mean_absolute_difference_as_percent_of_the_mean_size": 0.0, "mean_absolute_difference_in_changes_between_members_as_percent_of_their_mean_size": null}, "PBEsol against r²SCAN": {"on_each_member's_sign": {"agree": 2, "disagree": 0}, "on_each_pair's_order": {"agree": 0, "disagree": 0, "too_close_to_tell": 1}, "mean_difference": 0.03, "mean_absolute_difference_as_percent_of_the_mean_size": 0.0, "mean_absolute_difference_in_changes_between_members_as_percent_of_their_mean_size": null}}}, {"quantity": "shift from free Hhfac's O bonded to C, in eV", "methods_and_checks": ["Plane-wave PAW DFT in VASP 6.6.1, as the difference of total energies with and without a core hole, corrected on a surface for the hole's periodic images. Each functional takes the same structure, which r²SCAN+rVV10 in our DFT code relaxed, mostly from a learned potential's proposal. Each element's binding energies are tied to one measured line, so the functionals' agreement on their size shows little, and it's their changes between members that test them. The runs have a frozen core, and on our test molecules r²SCAN's 2p shifts of Al, Si, P and S were on average 6 to 7% larger than all-electron PySCF's, by up to 0.6 eV, and some metals' were off by as large a share or more. A small shift whose initial- and final-state parts nearly cancel can be off by a larger one. A member with unlike atoms of an element gives the sort that its note names. Unless the quantity names an element, that atom can be of another element from one member to the next, as the one that binds comes first. Outside metals each face has its own zero, its vacuum level, so a change of binding energy between faces includes that of their potentials, and spectra wouldn't show it as it stands. Members can differ in their site and coverage, and their own records have the known errors."], "members": [{"member": "Si(100)-(2×1), with one H on each dimer atom", "note": "1s of O in C5H3F6O2, bonded to C, and to Si of the surface; counted from free Hhfac's O bonded to C; its sort is unchecked against measurements", "HSE06": -1.89, "PBEsol": -1.87}, {"member": "Si₀.₅Ge₀.₅(100)-(2×1), with one H on each dimer atom", "note": "1s of O in C5H3F6O2, bonded to C, and to Si of the surface; counted from free Hhfac's O bonded to C; its sort is unchecked against measurements", "HSE06": -1.93, "PBEsol": -1.9}]}, {"quantity": "F 1s binding energy from the clean face's vacuum level, in eV", "methods_and_checks": ["Plane-wave PAW DFT in VASP 6.6.1, as the difference of total energies with and without a core hole, corrected on a surface for the hole's periodic images. Each functional takes the same structure, which r²SCAN+rVV10 in our DFT code relaxed, mostly from a learned potential's proposal. Each element's binding energies are tied to one measured line, so the functionals' agreement on their size shows little, and it's their changes between members that test them. The runs have a frozen core, and on our test molecules r²SCAN's 2p shifts of Al, Si, P and S were on average 6 to 7% larger than all-electron PySCF's, by up to 0.6 eV, and some metals' were off by as large a share or more. A small shift whose initial- and final-state parts nearly cancel can be off by a larger one. A member with unlike atoms of an element gives the sort that its note names. Unless the quantity names an element, that atom can be of another element from one member to the next, as the one that binds comes first. Outside metals each face has its own zero, its vacuum level, so a change of binding energy between faces includes that of their potentials, and spectra wouldn't show it as it stands. Members can differ in their site and coverage, and their own records have the known errors."], "members": [{"member": "Si(100)-(2×1), with one H on each dimer atom", "note": "1s of F in C5H3F6O2, bonded to C; its sort is unchecked against measurements", "r²SCAN": 692.78, "HSE06": 692.79, "PBEsol": 692.73}, {"member": "Si₀.₅Ge₀.₅(100)-(2×1), with one H on each dimer atom", "note": "1s of F in C5H3F6O2, bonded to C; its sort is unchecked against measurements", "r²SCAN": 692.79, "HSE06": 692.79, "PBEsol": 692.74}], "agreement": {"margin": 0.1, "all methods": {"on_each_member's_sign": {"agree": 2, "disagree": 0}, "on_each_pair's_order": {"agree": 0, "disagree": 0, "too_close_to_tell": 1}}, "HSE06 against r²SCAN": {"on_each_member's_sign": {"agree": 2, "disagree": 0}, "on_each_pair's_order": {"agree": 0, "disagree": 0, "too_close_to_tell": 1}, "mean_difference": 0.005, "mean_absolute_difference_as_percent_of_the_mean_size": 0.0, "mean_absolute_difference_in_changes_between_members_as_percent_of_their_mean_size": null}, "PBEsol against r²SCAN": {"on_each_member's_sign": {"agree": 2, "disagree": 0}, "on_each_pair's_order": {"agree": 0, "disagree": 0, "too_close_to_tell": 1}, "mean_difference": -0.05, "mean_absolute_difference_as_percent_of_the_mean_size": 0.0, "mean_absolute_difference_in_changes_between_members_as_percent_of_their_mean_size": null}}}, {"quantity": "shift from free Hhfac's F bonded to C, in eV", "methods_and_checks": ["Plane-wave PAW DFT in VASP 6.6.1, as the difference of total energies with and without a core hole, corrected on a surface for the hole's periodic images. Each functional takes the same structure, which r²SCAN+rVV10 in our DFT code relaxed, mostly from a learned potential's proposal. Each element's binding energies are tied to one measured line, so the functionals' agreement on their size shows little, and it's their changes between members that test them. The runs have a frozen core, and on our test molecules r²SCAN's 2p shifts of Al, Si, P and S were on average 6 to 7% larger than all-electron PySCF's, by up to 0.6 eV, and some metals' were off by as large a share or more. A small shift whose initial- and final-state parts nearly cancel can be off by a larger one. A member with unlike atoms of an element gives the sort that its note names. Unless the quantity names an element, that atom can be of another element from one member to the next, as the one that binds comes first. Outside metals each face has its own zero, its vacuum level, so a change of binding energy between faces includes that of their potentials, and spectra wouldn't show it as it stands. Members can differ in their site and coverage, and their own records have the known errors."], "members": [{"member": "Si(100)-(2×1), with one H on each dimer atom", "note": "1s of F in C5H3F6O2, bonded to C; counted from free Hhfac's F bonded to C (the mean of 6 such atoms, at 694.49 eV in r²SCAN, which lie from 694.41 to 694.63); its sort is unchecked against measurements", "r²SCAN": -1.7, "HSE06": -1.74, "PBEsol": -1.72}, {"member": "Si₀.₅Ge₀.₅(100)-(2×1), with one H on each dimer atom", "note": "1s of F in C5H3F6O2, bonded to C; counted from free Hhfac's F bonded to C (the mean of 6 such atoms, at 694.49 eV in r²SCAN, which lie from 694.41 to 694.63); its sort is unchecked against measurements", "r²SCAN": -1.7, "HSE06": -1.74, "PBEsol": -1.71}], "agreement": {"margin": 0.1, "all methods": {"on_each_member's_sign": {"agree": 2, "disagree": 0}, "on_each_pair's_order": {"agree": 0, "disagree": 0, "too_close_to_tell": 1}}, "HSE06 against r²SCAN": {"on_each_member's_sign": {"agree": 2, "disagree": 0}, "on_each_pair's_order": {"agree": 0, "disagree": 0, "too_close_to_tell": 1}, "mean_difference": -0.04, "mean_absolute_difference_as_percent_of_the_mean_size": 2.4, "mean_absolute_difference_in_changes_between_members_as_percent_of_their_mean_size": null}, "PBEsol against r²SCAN": {"on_each_member's_sign": {"agree": 2, "disagree": 0}, "on_each_pair's_order": {"agree": 0, "disagree": 0, "too_close_to_tell": 1}, "mean_difference": -0.015, "mean_absolute_difference_as_percent_of_the_mean_size": 0.9, "mean_absolute_difference_in_changes_between_members_as_percent_of_their_mean_size": null}}}, {"quantity": "C 1s binding energy from the clean face's vacuum level, in eV", "methods_and_checks": ["Plane-wave PAW DFT in VASP 6.6.1, as the difference of total energies with and without a core hole, corrected on a surface for the hole's periodic images. Each functional takes the same structure, which r²SCAN+rVV10 in our DFT code relaxed, mostly from a learned potential's proposal. Each element's binding energies are tied to one measured line, so the functionals' agreement on their size shows little, and it's their changes between members that test them. The runs have a frozen core, and on our test molecules r²SCAN's 2p shifts of Al, Si, P and S were on average 6 to 7% larger than all-electron PySCF's, by up to 0.6 eV, and some metals' were off by as large a share or more. A small shift whose initial- and final-state parts nearly cancel can be off by a larger one. A member with unlike atoms of an element gives the sort that its note names. Unless the quantity names an element, that atom can be of another element from one member to the next, as the one that binds comes first. Outside metals each face has its own zero, its vacuum level, so a change of binding energy between faces includes that of their potentials, and spectra wouldn't show it as it stands. Members can differ in their site and coverage, and their own records have the known errors."], "members": [{"member": "Si(100)-(2×1), with one H on each dimer atom", "note": "1s of C in C5H3F6O2, bonded to H, O and 2 C; its sort is unchecked against measurements", "r²SCAN": 291.99, "HSE06": 292.1, "PBEsol": 291.89}, {"member": "Si₀.₅Ge₀.₅(100)-(2×1), with one H on each dimer atom", "note": "1s of C in C5H3F6O2, bonded to H, O and 2 C; its sort is unchecked against measurements", "r²SCAN": 291.97, "HSE06": 292.08, "PBEsol": 291.87}], "agreement": {"margin": 0.1, "all methods": {"on_each_member's_sign": {"agree": 2, "disagree": 0}, "on_each_pair's_order": {"agree": 0, "disagree": 0, "too_close_to_tell": 1}}, "HSE06 against r²SCAN": {"on_each_member's_sign": {"agree": 2, "disagree": 0}, "on_each_pair's_order": {"agree": 0, "disagree": 0, "too_close_to_tell": 1}, "mean_difference": 0.11, "mean_absolute_difference_as_percent_of_the_mean_size": 0.0, "mean_absolute_difference_in_changes_between_members_as_percent_of_their_mean_size": null}, "PBEsol against r²SCAN": {"on_each_member's_sign": {"agree": 2, "disagree": 0}, "on_each_pair's_order": {"agree": 0, "disagree": 0, "too_close_to_tell": 1}, "mean_difference": -0.1, "mean_absolute_difference_as_percent_of_the_mean_size": 0.0, "mean_absolute_difference_in_changes_between_members_as_percent_of_their_mean_size": null}}}, {"quantity": "shift from free Hhfac's C bonded to O and 2 C, in eV", "methods_and_checks": ["Plane-wave PAW DFT in VASP 6.6.1, as the difference of total energies with and without a core hole, corrected on a surface for the hole's periodic images. Each functional takes the same structure, which r²SCAN+rVV10 in our DFT code relaxed, mostly from a learned potential's proposal. Each element's binding energies are tied to one measured line, so the functionals' agreement on their size shows little, and it's their changes between members that test them. The runs have a frozen core, and on our test molecules r²SCAN's 2p shifts of Al, Si, P and S were on average 6 to 7% larger than all-electron PySCF's, by up to 0.6 eV, and some metals' were off by as large a share or more. A small shift whose initial- and final-state parts nearly cancel can be off by a larger one. A member with unlike atoms of an element gives the sort that its note names. Unless the quantity names an element, that atom can be of another element from one member to the next, as the one that binds comes first. Outside metals each face has its own zero, its vacuum level, so a change of binding energy between faces includes that of their potentials, and spectra wouldn't show it as it stands. Members can differ in their site and coverage, and their own records have the known errors."], "members": [{"member": "Si(100)-(2×1), with one H on each dimer atom", "note": "1s of C in C5H3F6O2, bonded to H, O and 2 C; counted from free Hhfac's C bonded to O and 2 C (the one at 294.47 eV in r²SCAN, 1.23, 1.43 and 1.54 Å from its heavy neighbours); its sort is unchecked against measurements", "r²SCAN": -2.47, "HSE06": -2.63, "PBEsol": -2.47}, {"member": "Si₀.₅Ge₀.₅(100)-(2×1), with one H on each dimer atom", "note": "1s of C in C5H3F6O2, bonded to H, O and 2 C; counted from free Hhfac's C bonded to O and 2 C (the one at 294.47 eV in r²SCAN, 1.23, 1.43 and 1.54 Å from its heavy neighbours); its sort is unchecked against measurements", "r²SCAN": -2.49, "HSE06": -2.65, "PBEsol": -2.49}], "agreement": {"margin": 0.1, "all methods": {"on_each_member's_sign": {"agree": 2, "disagree": 0}, "on_each_pair's_order": {"agree": 0, "disagree": 0, "too_close_to_tell": 1}}, "HSE06 against r²SCAN": {"on_each_member's_sign": {"agree": 2, "disagree": 0}, "on_each_pair's_order": {"agree": 0, "disagree": 0, "too_close_to_tell": 1}, "mean_difference": -0.16, "mean_absolute_difference_as_percent_of_the_mean_size": 6.5, "mean_absolute_difference_in_changes_between_members_as_percent_of_their_mean_size": null}, "PBEsol against r²SCAN": {"on_each_member's_sign": {"agree": 2, "disagree": 0}, "on_each_pair's_order": {"agree": 0, "disagree": 0, "too_close_to_tell": 1}, "mean_difference": 0.0, "mean_absolute_difference_as_percent_of_the_mean_size": 0.0, "mean_absolute_difference_in_changes_between_members_as_percent_of_their_mean_size": null}}}, {"quantity": "shift from free Hhfac's O bonded to H and C, in eV", "methods_and_checks": ["Plane-wave PAW DFT in VASP 6.6.1, as the difference of total energies with and without a core hole, corrected on a surface for the hole's periodic images. Each functional takes the same structure, which r²SCAN+rVV10 in our DFT code relaxed, mostly from a learned potential's proposal. Each element's binding energies are tied to one measured line, so the functionals' agreement on their size shows little, and it's their changes between members that test them. The runs have a frozen core, and on our test molecules r²SCAN's 2p shifts of Al, Si, P and S were on average 6 to 7% larger than all-electron PySCF's, by up to 0.6 eV, and some metals' were off by as large a share or more. A small shift whose initial- and final-state parts nearly cancel can be off by a larger one. A member with unlike atoms of an element gives the sort that its note names. Unless the quantity names an element, that atom can be of another element from one member to the next, as the one that binds comes first. Outside metals each face has its own zero, its vacuum level, so a change of binding energy between faces includes that of their potentials, and spectra wouldn't show it as it stands. Members can differ in their site and coverage, and their own records have the known errors."], "members": [{"member": "Si(100)-(2×1), with one H on each dimer atom", "note": "1s of O in C5H3F6O2, bonded to H and C; counted from free Hhfac's O bonded to H and C; its sort is unchecked against measurements", "r²SCAN": -2.31, "HSE06": -2.33, "PBEsol": -2.34}, {"member": "Si₀.₅Ge₀.₅(100)-(2×1), with one H on each dimer atom", "note": "1s of O in C5H3F6O2, bonded to H and C; counted from free Hhfac's O bonded to H and C; its sort is unchecked against measurements", "r²SCAN": -2.29, "HSE06": -2.31, "PBEsol": -2.32}], "agreement": {"margin": 0.1, "all methods": {"on_each_member's_sign": {"agree": 2, "disagree": 0}, "on_each_pair's_order": {"agree": 0, "disagree": 0, "too_close_to_tell": 1}}, "HSE06 against r²SCAN": {"on_each_member's_sign": {"agree": 2, "disagree": 0}, "on_each_pair's_order": {"agree": 0, "disagree": 0, "too_close_to_tell": 1}, "mean_difference": -0.02, "mean_absolute_difference_as_percent_of_the_mean_size": 0.9, "mean_absolute_difference_in_changes_between_members_as_percent_of_their_mean_size": null}, "PBEsol against r²SCAN": {"on_each_member's_sign": {"agree": 2, "disagree": 0}, "on_each_pair's_order": {"agree": 0, "disagree": 0, "too_close_to_tell": 1}, "mean_difference": -0.03, "mean_absolute_difference_as_percent_of_the_mean_size": 1.3, "mean_absolute_difference_in_changes_between_members_as_percent_of_their_mean_size": null}}}, {"quantity": "shift from free Hhfac's C bonded to 3 F and C, in eV", "methods_and_checks": ["Plane-wave PAW DFT in VASP 6.6.1, as the difference of total energies with and without a core hole, corrected on a surface for the hole's periodic images. Each functional takes the same structure, which r²SCAN+rVV10 in our DFT code relaxed, mostly from a learned potential's proposal. Each element's binding energies are tied to one measured line, so the functionals' agreement on their size shows little, and it's their changes between members that test them. The runs have a frozen core, and on our test molecules r²SCAN's 2p shifts of Al, Si, P and S were on average 6 to 7% larger than all-electron PySCF's, by up to 0.6 eV, and some metals' were off by as large a share or more. A small shift whose initial- and final-state parts nearly cancel can be off by a larger one. A member with unlike atoms of an element gives the sort that its note names. Unless the quantity names an element, that atom can be of another element from one member to the next, as the one that binds comes first. Outside metals each face has its own zero, its vacuum level, so a change of binding energy between faces includes that of their potentials, and spectra wouldn't show it as it stands. Members can differ in their site and coverage, and their own records have the known errors."], "members": [{"member": "Si(100)-(2×1), with one H on each dimer atom", "note": "1s of C in C5H3F6O2, bonded to 3 F and C; counted from free Hhfac's C bonded to 3 F and C (the one at 299.11 eV in r²SCAN, 1.34, 1.34, 1.34 and 1.52 Å from its heavy neighbours); its sort is unchecked against measurements. Of its like atoms that share a line, only the one with the hole gives the shift. They differ in the gas, so a step to another member can include a change of atom.", "r²SCAN": -2.1, "HSE06": -2.11, "PBEsol": -2.11}, {"member": "Si₀.₅Ge₀.₅(100)-(2×1), with one H on each dimer atom", "note": "1s of C in C5H3F6O2, bonded to 3 F and C; counted from free Hhfac's C bonded to 3 F and C (the one at 299.11 eV in r²SCAN, 1.34, 1.34, 1.34 and 1.52 Å from its heavy neighbours); its sort is unchecked against measurements. Of its like atoms that share a line, only the one with the hole gives the shift. They differ in the gas, so a step to another member can include a change of atom.", "r²SCAN": -2.09, "HSE06": -2.11, "PBEsol": -2.1}], "agreement": {"margin": 0.1, "all methods": {"on_each_member's_sign": {"agree": 2, "disagree": 0}, "on_each_pair's_order": {"agree": 0, "disagree": 0, "too_close_to_tell": 1}}, "HSE06 against r²SCAN": {"on_each_member's_sign": {"agree": 2, "disagree": 0}, "on_each_pair's_order": {"agree": 0, "disagree": 0, "too_close_to_tell": 1}, "mean_difference": -0.015, "mean_absolute_difference_as_percent_of_the_mean_size": 0.7, "mean_absolute_difference_in_changes_between_members_as_percent_of_their_mean_size": null}, "PBEsol against r²SCAN": {"on_each_member's_sign": {"agree": 2, "disagree": 0}, "on_each_pair's_order": {"agree": 0, "disagree": 0, "too_close_to_tell": 1}, "mean_difference": -0.01, "mean_absolute_difference_as_percent_of_the_mean_size": 0.5, "mean_absolute_difference_in_changes_between_members_as_percent_of_their_mean_size": null}}}, {"quantity": "shift from free Hhfac's C bonded to H and 2 C, in eV", "methods_and_checks": ["Plane-wave PAW DFT in VASP 6.6.1, as the difference of total energies with and without a core hole, corrected on a surface for the hole's periodic images. Each functional takes the same structure, which r²SCAN+rVV10 in our DFT code relaxed, mostly from a learned potential's proposal. Each element's binding energies are tied to one measured line, so the functionals' agreement on their size shows little, and it's their changes between members that test them. The runs have a frozen core, and on our test molecules r²SCAN's 2p shifts of Al, Si, P and S were on average 6 to 7% larger than all-electron PySCF's, by up to 0.6 eV, and some metals' were off by as large a share or more. A small shift whose initial- and final-state parts nearly cancel can be off by a larger one. A member with unlike atoms of an element gives the sort that its note names. Unless the quantity names an element, that atom can be of another element from one member to the next, as the one that binds comes first. Outside metals each face has its own zero, its vacuum level, so a change of binding energy between faces includes that of their potentials, and spectra wouldn't show it as it stands. Members can differ in their site and coverage, and their own records have the known errors."], "members": [{"member": "Si(100)-(2×1), with one H on each dimer atom", "note": "1s of C in C5H3F6O2, bonded to H and 2 C; counted from free Hhfac's C bonded to H and 2 C; its sort is unchecked against measurements", "r²SCAN": -2.32, "HSE06": -2.3, "PBEsol": -2.34}, {"member": "Si₀.₅Ge₀.₅(100)-(2×1), with one H on each dimer atom", "note": "1s of C in C5H3F6O2, bonded to H and 2 C; counted from free Hhfac's C bonded to H and 2 C; its sort is unchecked against measurements", "r²SCAN": -2.31, "HSE06": -2.29, "PBEsol": -2.32}], "agreement": {"margin": 0.1, "all methods": {"on_each_member's_sign": {"agree": 2, "disagree": 0}, "on_each_pair's_order": {"agree": 0, "disagree": 0, "too_close_to_tell": 1}}, "HSE06 against r²SCAN": {"on_each_member's_sign": {"agree": 2, "disagree": 0}, "on_each_pair's_order": {"agree": 0, "disagree": 0, "too_close_to_tell": 1}, "mean_difference": 0.02, "mean_absolute_difference_as_percent_of_the_mean_size": 0.9, "mean_absolute_difference_in_changes_between_members_as_percent_of_their_mean_size": null}, "PBEsol against r²SCAN": {"on_each_member's_sign": {"agree": 2, "disagree": 0}, "on_each_pair's_order": {"agree": 0, "disagree": 0, "too_close_to_tell": 1}, "mean_difference": -0.015, "mean_absolute_difference_as_percent_of_the_mean_size": 0.6, "mean_absolute_difference_in_changes_between_members_as_percent_of_their_mean_size": null}}}, {"quantity": "shift from the substrate's own line, of a surface atom that the species has changed, in eV", "methods_and_checks": ["Plane-wave PAW DFT in VASP 6.6.1, as the difference of total energies with and without a core hole, corrected on a surface for the hole's periodic images. Each functional takes the same structure, which r²SCAN+rVV10 in our DFT code relaxed, mostly from a learned potential's proposal. Each element's binding energies are tied to one measured line, so the functionals' agreement on their size shows little, and it's their changes between members that test them. The runs have a frozen core, and on our test molecules r²SCAN's 2p shifts of Al, Si, P and S were on average 6 to 7% larger than all-electron PySCF's, by up to 0.6 eV, and some metals' were off by as large a share or more. A small shift whose initial- and final-state parts nearly cancel can be off by a larger one. A member with unlike atoms of an element gives the sort that its note names. Unless the quantity names an element, that atom can be of another element from one member to the next, as the one that binds comes first. Outside metals each face has its own zero, its vacuum level, so a change of binding energy between faces includes that of their potentials, and spectra wouldn't show it as it stands. Members can differ in their site and coverage, and their own records have the known errors."], "members": [{"member": "Si(100)-(2×1), with one H on each dimer atom", "note": "2p3/2 of surface Si bonded to 3 Si, and to O of the species; its sort is unchecked against measurements", "r²SCAN": 1.05, "HSE06": 1.07, "PBEsol": 0.94}, {"member": "Si₀.₅Ge₀.₅(100)-(2×1), with one H on each dimer atom", "note": "2p3/2 of surface Si bonded to Si and 2 Ge, and to O of the species; its sort is unchecked against measurements", "r²SCAN": 0.98, "HSE06": 0.99, "PBEsol": 0.88}], "agreement": {"margin": 0.1, "all methods": {"on_each_member's_sign": {"agree": 2, "disagree": 0}, "on_each_pair's_order": {"agree": 0, "disagree": 0, "too_close_to_tell": 1}}, "HSE06 against r²SCAN": {"on_each_member's_sign": {"agree": 2, "disagree": 0}, "on_each_pair's_order": {"agree": 0, "disagree": 0, "too_close_to_tell": 1}, "mean_difference": 0.015, "mean_absolute_difference_as_percent_of_the_mean_size": 1.5, "mean_absolute_difference_in_changes_between_members_as_percent_of_their_mean_size": null}, "PBEsol against r²SCAN": {"on_each_member's_sign": {"agree": 2, "disagree": 0}, "on_each_pair's_order": {"agree": 0, "disagree": 0, "too_close_to_tell": 1}, "mean_difference": -0.105, "mean_absolute_difference_as_percent_of_the_mean_size": 10.3, "mean_absolute_difference_in_changes_between_members_as_percent_of_their_mean_size": null}}}]}